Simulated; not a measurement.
{"formula": "HfTe5", "space_group": "Cmcm", "property": "orbital make-up of the electronic states", "method": {"name": "r²SCAN+rVV10, with Löwdin's projections of the states", "program": "our DFT code", "known_error": "In our tests on 61 crystals, our DFT code and VASP agreed within 0.05 eV on a centre and 1 point on a share nine times in ten, but another choice of orbitals often changes a share by 10 to 60% of itself, and typically moves a centre by 0.1 eV, or by 0.3 for an early metal's d and 0.7 for a metal's p."}, "notes": ["Our DFT code projects the states on free atoms' orbitals, made orthogonal by Löwdin's method, and our own script averages over energy, so counts and shares are approximate.", "A shell's centre is the mean energy of the middle 80% of its filled states, over all its element's atoms, and its marks are the means around their 10% and 90% points. Its count includes its share of the bonds, so a formally empty shell has one too.", "Energies are from the Fermi level, and states are counted down to −17 eV. A shell may have gaps between its marks, so its centre is a mean and needn't be a level. Weight in a distant band can pull a mark far out, and the centre too.", "Densities of states are of both spins, and are converged to about 5%, except beside narrow peaks and in dips. Those at the Fermi level are averaged over about 0.1 eV, so beside a steep edge they take in its tail.", "The rest of the states lies in shells that aren't named, such as most elements' outer s, or in no orbital, as between the atoms. Most metals' empty p shells aren't projected on, so their neighbours' counts and shares take in part of that weight.", "These states are calculated without spin–orbit coupling, which would split Hf 5d and Te 5p."], "caution": "The crystal's structure or ground state is in some doubt; see the notes after the results.", "structure": {"cell": {"a": 3.997, "b": 14.734, "c": 13.708}, "sites": [["Hf", "4c", 0, 0.1839, 0.25], ["Te", "4c", 0, 0.8334, 0.25], ["Te", "8f", 0, 0.289, 0.0657], ["Te", "8f", 0, 0.4294, 0.6495]], "relaxed_in": "r²SCAN+rVV10", "starting_structure": "a measured one from the Crystallography Open Database"}, "values": {"filled_shells": {"Hf 5d": {"electrons_per_atom": 3.0, "centre_eV": null, "lower_mark_eV": null, "upper_mark_eV": -1.5}, "Te 5s": {"electrons_per_atom": 1.9, "centre_eV": -11.78, "lower_mark_eV": -13.6, "upper_mark_eV": -7.6}, "Te 5p": {"electrons_per_atom": 4.1, "centre_eV": -3.45, "lower_mark_eV": -6.3, "upper_mark_eV": -1.5}}, "states_at_the_fermi_level_per_eV_per_atom": 0.034, "mean_states_per_eV_per_atom_in_ranges_from_the_fermi_level": {"−1.5 to 0 eV": 0.25, "−0.3 to 0 eV": null, "0 to 0.3 eV": 0.33, "0 to 1.5 eV": 0.55}, "shares_at_the_fermi_level_percent": {"Te 5p": 85, "Hf 5d": 6, "Te 5s": 5, "the rest": 5}, "states_at_the_fermi_level_per_eV_per_atom_of_its_element": {"Hf 5d": 0.012, "Te 5s": 0.002, "Te 5p": 0.035}}, "ground_state": {"method": "r²SCAN+rVV10", "program": "our DFT code", "energy_above_hull_meV_per_atom": 0, "magnetic_order": "none"}, "notes_on_the_results": {"notes": ["Part of Hf 5d lies far down, among the s bands, which pull its lower mark down to −9.8 eV, and can pull its centre too, which comes out at −3.43 eV, so neither is given as a value.", "No value is given for the mean density of states from −0.3 to 0 eV, since the k-mesh may be too coarse for it.", "Within 1.5 eV of the Fermi level the density of states, per eV and atom and averaged over about 0.1 eV, is highest (0.75) at −1.45 eV. Within 1.5 eV of the Fermi level it is lowest (0.011) at −0.15 eV.", "The remaining notes are on the crystal's structure and ground state.", "The ground state's bands, in r²SCAN+rVV10, touch or overlap only slightly, and that functional can close a real gap."]}, "run_times": {"this_property": ["Our DFT code, r²SCAN+rVV10 single point with density of states (12 atoms, 243 k-points, 1,445-point k-mesh for the density of states): 1.7 min on 16 vCPUs (AMD EPYC)."]}}